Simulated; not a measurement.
{"formula": "PbZrO3", "space_group": "Pba2", "property": "dielectric response", "method": {"name": "r²SCAN perturbation theory, at 0 K", "program": "dft", "known_error": "In our tests of r²SCAN on salts of Pb or Bi, without spin–orbit coupling, no electronic permittivity under 10 was compared with a measurement."}, "notes": ["r²SCAN can greatly overstate the polar distortion of a salt of Pb or Bi, and the frequencies and the static permittivity may then be well off.", "The indices and the reflectance, at normal incidence, hold well below the gap and above the vibrations, and the polarisability is by Clausius and Mossotti's relation. A single permittivity is a mean over directions, and the single index and the reflectance follow from the mean electronic permittivity. The principal indices are listed lowest first, and the birefringence is their spread.", "Tensors have x along a and y in the plane of a and b, and a Born tensor is that of the atom at its site's listed position, with a row for each direction of the field. An element's sites are numbered in the structure's order.", "The listed frequencies are harmonic, at Γ and transverse, with each degenerate set given once. Stability away from Γ wasn't calculated.", "The remaining notes are on the crystal's structure and ground state.", "The gap in r²SCAN is typically 20 to 30% too narrow, by our tests.", "With spin–orbit coupling a gap in r²SCAN is usually too narrow, so it needn't be nearer the real one than the gap without."], "caution": "Some of these results are doubtful; see the notes after them.", "values": {"static_permittivity": null, "electronic_permittivity": 5.45, "ionic_permittivity": null, "refractive_index": 2.33, "principal_refractive_indices": [2.319, 2.328, 2.354], "birefringence": 0.036, "reflectance_below_the_gap": 0.16, "electronic_polarisability_Å3_per_formula_unit": 10.5, "static_permittivity_tensor": null, "electronic_permittivity_tensor": [[5.38, 0, 0], [0, 5.54, 0], [0, 0, 5.42]], "born_charges_e": [{"site": "Pb", "mean": 3.33, "tensor": [[3.28, 0.17, -0.05], [0.11, 3.39, -0.08], [-0.02, -0.11, 3.31]]}, {"site": "Zr", "mean": 5.74, "tensor": [[5.67, 0, 0.22], [0.16, 5.91, -0.18], [0.04, 0.02, 5.65]]}, {"site": "O1", "mean": -3.1, "tensor": [[-3.17, 0.93, 0], [0.8, -3.71, 0], [0, 0, -2.43]]}, {"site": "O2", "mean": -3.05, "tensor": [[-3.81, 1.58, 0], [1.6, -3.66, 0], [0, 0, -1.67]]}, {"site": "O3", "mean": -2.98, "tensor": [[-2.97, -1.02, 0.05], [-0.98, -3.48, -0.38], [0.11, -0.38, -2.48]]}, {"site": "O4", "mean": -3.02, "tensor": [[-2.5, 0.25, 0.31], [0.11, -2.14, 0.14], [0.33, 0.14, -4.44]]}], "infrared_active_frequencies_cm-1": [11, 26, 27, 51, 54, 57, 59, 87, 96, 104, 122, 144, 154, 171, 182, 185, 194, 208, 208, 211, 222, 237, 249, 251, 274, 291, 292, 298, 300, 314, 334, 374, 415, 484, 493, 493, 509, 540, 547, 549, 560, 760, 769], "permittivity_that_each_adds": null, "other_optical_frequencies_cm-1": [46, 78, 81, 123, 182, 206, 232, 250, 269, 308, 336, 425, 510, 692], "highest_polar_longitudinal_frequency_cm-1": 777}, "measured": ["Measured on PbZrO3 (Pbam): electronic permittivity 4.8.", "Measured on PbZrO3 (Pbam): refractive index 2.2 (at 589 nm, greatest principal value).", "Measured on PbZrO3 (Pbam): refractive index 2.16 (at 589 nm, least principal value)."], "structure": {"cell": {"a": 5.948, "b": 11.8, "c": 4.185}, "sites": [["Pb", "4c", 0.1912, 0.1344, 0], ["Zr", "4c", 0.2386, 0.3781, 0.4515], ["O", "2a", 0, 0, 0.3893], ["O", "2b", 0, 0.5, 0.4171], ["O", "4c", 0.0307, 0.2394, 0.4129], ["O", "4c", 0.2162, 0.8655, 0.9325]], "relaxed_in": "r²SCAN", "starting_structure": "a calculated one from the Materials Project"}, "ground_state": {"method": "r²SCAN", "program": "dft", "energy_above_hull_meV_per_atom": 37, "magnetic_order": "none"}, "notes_on_the_results": {"notes": ["The static permittivity is too unsure to count as a result. A polar vibration, at 11 cm⁻¹, is too near zero to tell whether the crystal would distort, since for such a vibration a real frequency under 25 cm⁻¹ can't be told from an imaginary one. As calculated, the static permittivity would be 66.1 along a, 1905 along b and 68.4 along c, with a mean of 680. The polar vibrations' mean frequency, weighted by what each adds and taken over inverse squares, is only roughly 12 cm⁻¹.", "The lowest optical vibration's kinetic energy is 59% Pb and 33% O, and the highest one's 99% O.", "The remaining notes are on the crystal's structure and ground state.", "The crystal's relaxation began in space group Pba2 with 40 atoms in the primitive cell, and ended within 0.03 Å of a smaller cell in that group."]}, "run_times": {"this_property": ["r²SCAN DFPT Γ-point phonons, permittivity and Born charges with their ground state (20 atoms, 32 k-points, further k-points of its own for the field's response): 66 s on 16 vCPUs (AMD EPYC).", "r²SCAN DFPT Γ-point phonons with their ground state (20 atoms, 150 k-points): 2.4 min on 16 vCPUs (AMD EPYC).", "Together these used 56 vCPU-minutes."]}}